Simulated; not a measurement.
{"formula": "Mg2B24C", "space_group": "P-4n2", "property": "infrared spectrum", "method": {"name": "r²SCAN, from the harmonic vibrations at Γ and the Born charges", "program": "dft", "known_error": "In our tests of r²SCAN on 200 measured infrared and Raman lines of 41 crystals, half of the frequencies were within 1.6% and nine in ten within 7%, soft ones worst, but no intensity was compared with a measurement."}, "notes": ["By symmetry, the optical modes are 18A1 + 20B1, seen in Raman spectra alone; 20B2 + 41E, seen in both Raman and infrared spectra; and 19A2, seen in neither.", "Only a few kinds of bond are examined in naming a mode's motion, so it may also stretch others.", "The lines are at their harmonic, transverse frequencies. Stability away from Γ wasn't calculated. Intensities are areas, averaged over directions and for a mole of the formula as it's written. A relative one has the largest as 100, and is null where symmetry forbids the line. Brackets give the direction of the field that is absorbed. Only the main shares of the kinetic energy are given.", "The remaining notes are on the crystal's structure and ground state.", "The gap in r²SCAN is typically 20 to 30% too narrow, by our tests."], "caution": "Some of these results are doubtful; see the notes after them.", "values": {"infrared_active_lines": 61, "strongest_line_cm-1": 950, "its_intensity_km_per_mol": 443, "total_intensity_km_per_mol": 3597, "highest_polar_longitudinal_frequency_cm-1": 1117, "lines": [{"frequency_cm-1": 140, "symmetry": "E (⊥ c)", "relative_intensity": 52, "raman_active": true, "kinetic_energy": "Mg 89%"}, {"frequency_cm-1": 161, "symmetry": "B2 (∥ c)", "relative_intensity": 21, "raman_active": true, "kinetic_energy": "Mg 81%, B 19%"}, {"frequency_cm-1": 182, "symmetry": "B1", "relative_intensity": null, "raman_active": true, "kinetic_energy": "Mg 97%"}, {"frequency_cm-1": 208, "symmetry": "A2", "relative_intensity": null, "raman_active": false, "kinetic_energy": "Mg 91%"}, {"frequency_cm-1": 208, "symmetry": "B2 (∥ c)", "relative_intensity": 51, "raman_active": true, "kinetic_energy": "Mg 76%, B 23%"}, {"frequency_cm-1": 262, "symmetry": "A1", "relative_intensity": null, "raman_active": true, "kinetic_energy": "B 100%"}, {"frequency_cm-1": 272, "symmetry": "E (⊥ c)", "relative_intensity": 9, "raman_active": true, "kinetic_energy": "B 90%"}, {"frequency_cm-1": 318, "symmetry": "B2 (∥ c)", "relative_intensity": 13, "raman_active": true, "kinetic_energy": "B 85%"}, {"frequency_cm-1": 324, "symmetry": "E (⊥ c)", "relative_intensity": 3, "raman_active": true, "kinetic_energy": "Mg 57%, B 42%"}, {"frequency_cm-1": 339, "symmetry": "E (⊥ c)", "relative_intensity": 0, "raman_active": true, "kinetic_energy": "Mg 68%, B 32%"}, {"frequency_cm-1": 375, "symmetry": "B1", "relative_intensity": null, "raman_active": true, "kinetic_energy": "B 82%, C 17%"}, {"frequency_cm-1": 396, "symmetry": "E (⊥ c)", "relative_intensity": 86, "raman_active": true, "kinetic_energy": "Mg 53%, B 47%"}, {"frequency_cm-1": 405, "symmetry": "E (⊥ c)", "relative_intensity": 8, "raman_active": true, "kinetic_energy": "B 89%"}, {"frequency_cm-1": 408, "symmetry": "A2", "relative_intensity": null, "raman_active": false, "kinetic_energy": "B 99%"}, {"frequency_cm-1": 420, "symmetry": "B2 (∥ c)", "relative_intensity": 7, "raman_active": true, "kinetic_energy": "B 92%"}, {"frequency_cm-1": 427, "symmetry": "B1", "relative_intensity": null, "raman_active": true, "kinetic_energy": "B 99%"}, {"frequency_cm-1": 429, "symmetry": "A2", "relative_intensity": null, "raman_active": false, "kinetic_energy": "B 99%"}, {"frequency_cm-1": 447, "symmetry": "A2", "relative_intensity": null, "raman_active": false, "kinetic_energy": "B 97%"}, {"frequency_cm-1": 457, "symmetry": "A1", "relative_intensity": null, "raman_active": true, "kinetic_energy": "B 100%"}, {"frequency_cm-1": 458, "symmetry": "E (⊥ c)", "relative_intensity": 3, "raman_active": true, "kinetic_energy": "B 86%"}, {"frequency_cm-1": 475, "symmetry": "B1", "relative_intensity": null, "raman_active": true, "kinetic_energy": "B 95%"}, {"frequency_cm-1": 481, "symmetry": "E (⊥ c)", "relative_intensity": 0, "raman_active": true, "kinetic_energy": "B 85%"}, {"frequency_cm-1": 496, "symmetry": "B2 (∥ c)", "relative_intensity": 1, "raman_active": true, "kinetic_energy": "B 69%, C 30%"}, {"frequency_cm-1": 512, "symmetry": "E (⊥ c)", "relative_intensity": 13, "raman_active": true, "kinetic_energy": "B 88%"}, {"frequency_cm-1": 526, "symmetry": "B1", "relative_intensity": null, "raman_active": true, "kinetic_energy": "B 86%"}, {"frequency_cm-1": 534, "symmetry": "A2", "relative_intensity": null, "raman_active": false, "kinetic_energy": "B 100%"}, {"frequency_cm-1": 537, "symmetry": "A1", "relative_intensity": null, "raman_active": true, "kinetic_energy": "B 100%"}, {"frequency_cm-1": 540, "symmetry": "E (⊥ c)", "relative_intensity": 16, "raman_active": true, "kinetic_energy": "B 88%"}, {"frequency_cm-1": 542, "symmetry": "B1", "relative_intensity": null, "raman_active": true, "kinetic_energy": "B 97%"}, {"frequency_cm-1": 548, "symmetry": "A2", "relative_intensity": null, "raman_active": false, "kinetic_energy": "B 99%"}, {"frequency_cm-1": 554, "symmetry": "E (⊥ c)", "relative_intensity": 8, "raman_active": true, "kinetic_energy": "B 84%, Mg 16%"}, {"frequency_cm-1": 556, "symmetry": "B2 (∥ c)", "relative_intensity": 4, "raman_active": true, "kinetic_energy": "B 99%"}, {"frequency_cm-1": 557, "symmetry": "A1", "relative_intensity": null, "raman_active": true, "kinetic_energy": "B 100%"}, {"frequency_cm-1": 566, "symmetry": "A2", "relative_intensity": null, "raman_active": false, "kinetic_energy": "B 100%"}, {"frequency_cm-1": 567, "symmetry": "E (⊥ c)", "relative_intensity": 3, "raman_active": true, "kinetic_energy": "B 96%"}, {"frequency_cm-1": 581, "symmetry": "B2 (∥ c)", "relative_intensity": 12, "raman_active": true, "kinetic_energy": "B 97%"}, {"frequency_cm-1": 581, "symmetry": "E (⊥ c)", "relative_intensity": 3, "raman_active": true, "kinetic_energy": "B 94%"}, {"frequency_cm-1": 596, "symmetry": "E (⊥ c)", "relative_intensity": 1, "raman_active": true, "kinetic_energy": "B 91%"}, {"frequency_cm-1": 599, "symmetry": "B1", "relative_intensity": null, "raman_active": true, "kinetic_energy": "B 100%"}, {"frequency_cm-1": 600, "symmetry": "A1", "relative_intensity": null, "raman_active": true, "kinetic_energy": "B 100%"}, {"frequency_cm-1": 602, "symmetry": "A2", "relative_intensity": null, "raman_active": false, "kinetic_energy": "B 100%"}, {"frequency_cm-1": 605, "symmetry": "E (⊥ c)", "relative_intensity": 6, "raman_active": true, "kinetic_energy": "B 76%, C 21%"}, {"frequency_cm-1": 609, "symmetry": "E (⊥ c)", "relative_intensity": 1, "raman_active": true, "kinetic_energy": "B 94%"}, {"frequency_cm-1": 617, "symmetry": "A1", "relative_intensity": null, "raman_active": true, "kinetic_energy": "B 100%"}, {"frequency_cm-1": 627, "symmetry": "A2", "relative_intensity": null, "raman_active": false, "kinetic_energy": "B 99%"}, {"frequency_cm-1": 635, "symmetry": "E (⊥ c)", "relative_intensity": 9, "raman_active": true, "kinetic_energy": "B 98%"}, {"frequency_cm-1": 637, "symmetry": "B1", "relative_intensity": null, "raman_active": true, "kinetic_energy": "B 83%, C 17%"}, {"frequency_cm-1": 654, "symmetry": "B1", "relative_intensity": null, "raman_active": true, "kinetic_energy": "B 98%"}, {"frequency_cm-1": 660, "symmetry": "E (⊥ c)", "relative_intensity": 0, "raman_active": true, "kinetic_energy": "B 90%"}, {"frequency_cm-1": 667, "symmetry": "A1", "relative_intensity": null, "raman_active": true, "kinetic_energy": "B 100%"}, {"frequency_cm-1": 677, "symmetry": "E (⊥ c)", "relative_intensity": 14, "raman_active": true, "kinetic_energy": "B 87%"}, {"frequency_cm-1": 679, "symmetry": "B2 (∥ c)", "relative_intensity": 9, "raman_active": true, "kinetic_energy": "B 86%"}, {"frequency_cm-1": 681, "symmetry": "A1", "relative_intensity": null, "raman_active": true, "kinetic_energy": "B 100%"}, {"frequency_cm-1": 689, "symmetry": "B1", "relative_intensity": null, "raman_active": true, "kinetic_energy": "B 99%"}, {"frequency_cm-1": 692, "symmetry": "B2 (∥ c)", "relative_intensity": 7, "raman_active": true, "kinetic_energy": "B 87%"}, {"frequency_cm-1": 693, "symmetry": "E (⊥ c)", "relative_intensity": 0, "raman_active": true, "kinetic_energy": "B 86%"}, {"frequency_cm-1": 704, "symmetry": "A1", "relative_intensity": null, "raman_active": true, "kinetic_energy": "B 100%"}, {"frequency_cm-1": 705, "symmetry": "E (⊥ c)", "relative_intensity": 4, "raman_active": true, "kinetic_energy": "B 97%"}, {"frequency_cm-1": 725, "symmetry": "B2 (∥ c)", "relative_intensity": 0, "raman_active": true, "kinetic_energy": "B 98%"}, {"frequency_cm-1": 725, "symmetry": "B1", "relative_intensity": null, "raman_active": true, "kinetic_energy": "B 95%", "motion": "stretches B–B"}, {"frequency_cm-1": 726, "symmetry": "E (⊥ c)", "relative_intensity": 8, "raman_active": true, "kinetic_energy": "B 95%", "motion": "stretches B–B"}, {"frequency_cm-1": 729, "symmetry": "B2 (∥ c)", "relative_intensity": 2, "raman_active": true, "kinetic_energy": "B 98%"}, {"frequency_cm-1": 732, "symmetry": "A2", "relative_intensity": null, "raman_active": false, "kinetic_energy": "B 100%", "motion": "stretches B–B"}, {"frequency_cm-1": 748, "symmetry": "E (⊥ c)", "relative_intensity": 7, "raman_active": true, "kinetic_energy": "B 95%"}, {"frequency_cm-1": 754, "symmetry": "A1", "relative_intensity": null, "raman_active": true, "kinetic_energy": "B 100%"}, {"frequency_cm-1": 758, "symmetry": "E (⊥ c)", "relative_intensity": 7, "raman_active": true, "kinetic_energy": "B 97%", "motion": "stretches B–B"}, {"frequency_cm-1": 762, "symmetry": "E (⊥ c)", "relative_intensity": 23, "raman_active": true, "kinetic_energy": "B 97%", "motion": "stretches B–B"}, {"frequency_cm-1": 766, "symmetry": "B2 (∥ c)", "relative_intensity": 7, "raman_active": true, "kinetic_energy": "B 97%"}, {"frequency_cm-1": 773, "symmetry": "B1", "relative_intensity": null, "raman_active": true, "kinetic_energy": "B 98%", "motion": "stretches B–B"}, {"frequency_cm-1": 775, "symmetry": "A2", "relative_intensity": null, "raman_active": false, "kinetic_energy": "B 100%", "motion": "stretches B–B"}, {"frequency_cm-1": 779, "symmetry": "A2", "relative_intensity": null, "raman_active": false, "kinetic_energy": "B 100%", "motion": "stretches B–B"}, {"frequency_cm-1": 786, "symmetry": "E (⊥ c)", "relative_intensity": 6, "raman_active": true, "kinetic_energy": "B 98%", "motion": "stretches B–B"}, {"frequency_cm-1": 788, "symmetry": "B2 (∥ c)", "relative_intensity": 0, "raman_active": true, "kinetic_energy": "B 98%", "motion": "stretches B–B"}, {"frequency_cm-1": 790, "symmetry": "B2 (∥ c)", "relative_intensity": 0, "raman_active": true, "kinetic_energy": "B 97%", "motion": "stretches B–B"}, {"frequency_cm-1": 797, "symmetry": "B1", "relative_intensity": null, "raman_active": true, "kinetic_energy": "B 97%", "motion": "stretches B–B"}, {"frequency_cm-1": 797, "symmetry": "E (⊥ c)", "relative_intensity": 2, "raman_active": true, "kinetic_energy": "B 96%", "motion": "stretches B–B"}, {"frequency_cm-1": 797, "symmetry": "A1", "relative_intensity": null, "raman_active": true, "kinetic_energy": "B 100%", "motion": "stretches B–B"}, {"frequency_cm-1": 800, "symmetry": "E (⊥ c)", "relative_intensity": 1, "raman_active": true, "kinetic_energy": "B 98%", "motion": "stretches B–B"}, {"frequency_cm-1": 809, "symmetry": "A2", "relative_intensity": null, "raman_active": false, "kinetic_energy": "B 100%"}, {"frequency_cm-1": 819, "symmetry": "A1", "relative_intensity": null, "raman_active": true, "kinetic_energy": "B 100%", "motion": "stretches B–B"}, {"frequency_cm-1": 825, "symmetry": "B2 (∥ c)", "relative_intensity": 0, "raman_active": true, "kinetic_energy": "B 100%"}, {"frequency_cm-1": 828, "symmetry": "E (⊥ c)", "relative_intensity": 3, "raman_active": true, "kinetic_energy": "B 90%", "motion": "stretches B–B"}, {"frequency_cm-1": 835, "symmetry": "A2", "relative_intensity": null, "raman_active": false, "kinetic_energy": "B 99%"}, {"frequency_cm-1": 842, "symmetry": "B2 (∥ c)", "relative_intensity": 20, "raman_active": true, "kinetic_energy": "B 90%", "motion": "stretches B–B"}, {"frequency_cm-1": 843, "symmetry": "E (⊥ c)", "relative_intensity": 3, "raman_active": true, "kinetic_energy": "B 99%", "motion": "stretches B–B"}, {"frequency_cm-1": 843, "symmetry": "B1", "relative_intensity": null, "raman_active": true, "kinetic_energy": "B 96%", "motion": "stretches B–B"}, {"frequency_cm-1": 854, "symmetry": "B1", "relative_intensity": null, "raman_active": true, "kinetic_energy": "B 72%, C 28%"}, {"frequency_cm-1": 874, "symmetry": "A1", "relative_intensity": null, "raman_active": true, "kinetic_energy": "B 100%", "motion": "stretches B–B"}, {"frequency_cm-1": 874, "symmetry": "B1", "relative_intensity": null, "raman_active": true, "kinetic_energy": "B 100%", "motion": "stretches B–B"}, {"frequency_cm-1": 879, "symmetry": "B2 (∥ c)", "relative_intensity": 2, "raman_active": true, "kinetic_energy": "B 88%", "motion": "stretches B–B"}, {"frequency_cm-1": 881, "symmetry": "E (⊥ c)", "relative_intensity": 8, "raman_active": true, "kinetic_energy": "B 93%", "motion": "stretches B–B"}, {"frequency_cm-1": 883, "symmetry": "E (⊥ c)", "relative_intensity": 36, "raman_active": true, "kinetic_energy": "B 92%", "motion": "stretches B–B"}, {"frequency_cm-1": 891, "symmetry": "A1", "relative_intensity": null, "raman_active": true, "kinetic_energy": "B 100%", "motion": "stretches B–B"}, {"frequency_cm-1": 898, "symmetry": "A2", "relative_intensity": null, "raman_active": false, "kinetic_energy": "B 100%", "motion": "stretches B–B"}, {"frequency_cm-1": 900, "symmetry": "E (⊥ c)", "relative_intensity": 11, "raman_active": true, "kinetic_energy": "B 92%", "motion": "stretches B–B"}, {"frequency_cm-1": 914, "symmetry": "B1", "relative_intensity": null, "raman_active": true, "kinetic_energy": "B 100%", "motion": "stretches B–B"}, {"frequency_cm-1": 918, "symmetry": "E (⊥ c)", "relative_intensity": 2, "raman_active": true, "kinetic_energy": "B 99%", "motion": "stretches B–B"}, {"frequency_cm-1": 920, "symmetry": "B2 (∥ c)", "relative_intensity": 1, "raman_active": true, "kinetic_energy": "B 97%", "motion": "stretches B–B"}, {"frequency_cm-1": 924, "symmetry": "A2", "relative_intensity": null, "raman_active": false, "kinetic_energy": "B 100%", "motion": "stretches B–B"}, {"frequency_cm-1": 936, "symmetry": "A1", "relative_intensity": null, "raman_active": true, "kinetic_energy": "B 100%", "motion": "stretches B–B"}, {"frequency_cm-1": 939, "symmetry": "E (⊥ c)", "relative_intensity": 81, "raman_active": true, "kinetic_energy": "B 73%, C 25%"}, {"frequency_cm-1": 942, "symmetry": "A2", "relative_intensity": null, "raman_active": false, "kinetic_energy": "B 100%", "motion": "stretches B–B"}, {"frequency_cm-1": 950, "symmetry": "E (⊥ c)", "relative_intensity": 100, "raman_active": true, "kinetic_energy": "B 77%, C 23%"}, {"frequency_cm-1": 961, "symmetry": "B1", "relative_intensity": null, "raman_active": true, "kinetic_energy": "B 100%", "motion": "stretches B–B"}, {"frequency_cm-1": 963, "symmetry": "A1", "relative_intensity": null, "raman_active": true, "kinetic_energy": "B 100%", "motion": "stretches B–B"}, {"frequency_cm-1": 987, "symmetry": "E (⊥ c)", "relative_intensity": 0, "raman_active": true, "kinetic_energy": "B 87%", "motion": "stretches B–B"}, {"frequency_cm-1": 992, "symmetry": "A2", "relative_intensity": null, "raman_active": false, "kinetic_energy": "B 99%", "motion": "stretches B–B"}, {"frequency_cm-1": 1006, "symmetry": "A1", "relative_intensity": null, "raman_active": true, "kinetic_energy": "B 100%", "motion": "stretches B–B"}, {"frequency_cm-1": 1011, "symmetry": "B2 (∥ c)", "relative_intensity": 16, "raman_active": true, "kinetic_energy": "B 99%", "motion": "stretches B–B"}, {"frequency_cm-1": 1016, "symmetry": "E (⊥ c)", "relative_intensity": 38, "raman_active": true, "kinetic_energy": "B 95%", "motion": "stretches B–B"}, {"frequency_cm-1": 1021, "symmetry": "E (⊥ c)", "relative_intensity": 1, "raman_active": true, "kinetic_energy": "B 98%", "motion": "stretches B–B"}, {"frequency_cm-1": 1024, "symmetry": "B1", "relative_intensity": null, "raman_active": true, "kinetic_energy": "B 100%", "motion": "stretches B–B"}, {"frequency_cm-1": 1028, "symmetry": "E (⊥ c)", "relative_intensity": 57, "raman_active": true, "kinetic_energy": "B 98%", "motion": "stretches B–B"}, {"frequency_cm-1": 1032, "symmetry": "B2 (∥ c)", "relative_intensity": 1, "raman_active": true, "kinetic_energy": "B 100%", "motion": "stretches B–B"}, {"frequency_cm-1": 1040, "symmetry": "A2", "relative_intensity": null, "raman_active": false, "kinetic_energy": "B 100%", "motion": "stretches B–B"}, {"frequency_cm-1": 1112, "symmetry": "B1", "relative_intensity": null, "raman_active": true, "kinetic_energy": "B 100%", "motion": "stretches B–B"}, {"frequency_cm-1": 1117, "symmetry": "E (⊥ c)", "relative_intensity": 0, "raman_active": true, "kinetic_energy": "B 100%", "motion": "stretches B–B"}, {"frequency_cm-1": 1121, "symmetry": "A1", "relative_intensity": null, "raman_active": true, "kinetic_energy": "B 100%", "motion": "stretches B–B"}]}, "structure": {"cell": {"a": 8.947, "c": 5.077}, "sites": [["Mg", "2a", 0, 0, 0], ["Mg", "2c", 0, 0.5, 0.25], ["B", "8i", 0.0778, 0.2407, 0.9153], ["B", "8i", 0.0797, 0.3252, 0.5985], ["B", "8i", 0.0926, 0.7692, 0.0874], ["B", "8i", 0.0985, 0.6938, 0.4164], ["B", "8i", 0.116, 0.1283, 0.6245], ["B", "8i", 0.2354, 0.2514, 0.4149], ["C", "2b", 0, 0, 0.5]], "relaxed_in": "r²SCAN", "starting_structure": "a calculated one from the Materials Project"}, "ground_state": {"method": "r²SCAN", "program": "dft", "energy_above_hull_meV_per_atom": 0, "magnetic_order": "none"}, "notes_on_the_results": {"notes": ["The second strongest line, at 396 cm⁻¹, is 86% as strong as the strongest, so a small error could make them change places.", "The Born charges, as means over directions and each element's atoms, are 2.36 for Mg, −0.12 for B and −1.86 for C. A line's dipole needn't follow from the mean Born charges, since their principal values run from −0.75 to 1.25 for B and from −2.13 to −1.31 for C."]}, "run_times": {"this_property": ["r²SCAN DFPT Γ-point phonons, permittivity and Born charges with their ground state (54 atoms, 54 k-points, further k-points of its own for the field's response): 3.8 min on 16 vCPUs (AMD EPYC)."]}}